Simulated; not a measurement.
{"formula": "LaCePr2N4", "space_group": "P2/m", "property": "band gap", "method": {"name": "HSE06, without phonons or spin–orbit coupling", "program": "our DFT code", "known_error": "In our tests HSE06 left no gap in two magnets that are measured to have one of about 1 eV or more."}, "notes": ["The calculation keeps the crystal's symmetry, so it could miss a gap that needs orbitals or charges to order, or atoms to pair.", "The remaining notes are on the crystal's structure and ground state.", "Pr is calculated as trivalent, with its 4f electrons held in the core, so their moment and levels are left out. Its PAW file is pslibrary's, regenerated with an added f projector that was set by agreement with VASP.", "r²SCAN leaves the 4f electron of trivalent Ce at the Fermi level, which can make an insulator a metal. A partly filled 4f shell has several states in r²SCAN, and a calculation can end in one that is up to 0.1 eV per atom above the lowest.", "r²SCAN can give a metal moments that are too large, or that the real one lacks, and can choose the wrong order."], "caution": "Some of these results are doubtful; see the notes after them.", "values": {"band_gap_eV": 0.0, "sizes_of_the_largest_moments_within_atomic_spheres_μB": {"Ce": 0.78}}, "structure": {"cell": {"a": 6.355, "b": 3.675, "c": 6.365, "beta": 109.35}, "sites": [["La", "1a", 0, 0, 0], ["Ce", "1f", 0, 0.5, 0.5], ["Pr", "1e", 0.5, 0.5, 0], ["Pr", "1g", 0.5, 0, 0.5], ["N", "2m", 0.2416, 0, 0.74], ["N", "2n", 0.2444, 0.5, 0.2583]], "relaxed_in": "r²SCAN", "starting_structure": "a calculated one from the Alexandria database"}, "ground_state": {"method": "r²SCAN", "program": "our DFT code", "energy_above_hull_meV_per_atom": 13, "band_gap_eV": 0.0, "magnetic_order_without_the_4f_moments_of_Pr": "ferromagnetic", "kind_of_order_is_decided_in_this_method": false}, "notes_on_the_results": {"notes": ["Neither spin has a gap at the Fermi level in HSE06.", "HSE06's state is the lower of two that were found with the d or f orbitals filled differently, by 34 meV per atom.", "HSE06's run for the gap ends with other moments than the ground state's: the net moment per formula unit goes from 0.56 to 0.89 μB.", "The remaining notes are on the crystal's structure and ground state.", "The magnetic order is undecided, since the lowest states are too close to rank with confidence."]}, "run_times": {"this_property": ["Our DFT code, HSE06 single point with band energies, 2 runs (8 atoms, 120 k-points, bands at 9 k-points, spin-polarised): 4.7 to 12 min each on 16 vCPUs (Intel Xeon).", "Our DFT code, PBEsol+U single point, 2 runs (8 atoms, 16 k-points, spin-polarised): 37 s to 2.4 min each on 4 vCPUs (Intel Xeon).", "Our DFT code, PBEsol+U search for the lowest filling of the orbitals (8 atoms, 16 k-points, spin-polarised, light settings): 90 s on 4 vCPUs (Intel Xeon).", "Together these used 4.8 vCPU-hours."]}}